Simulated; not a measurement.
{"formula": "CsLiNp2Se4", "space_group": "Cmcm", "property": "electric field gradients and quadrupole couplings", "method": {"name": "r²SCAN+rVV10", "program": "dft", "known_error": "In our tests on 74 crystals, none a known magnet or with a U, 83 quadrupole couplings lay typically 10% from the measured ones, but small ones can be far off, and in four salts with nearly degenerate d orbitals Fe's Mössbauer splittings were mostly 1.6 to 3 times too large."}, "notes": ["The gradients are for atoms at rest. Vzz is the tensor's principal value of largest size. A coupling is the size of eQVzz/h, for the isotope's tabulated quadrupole moment Q (Stone, IAEA, INDC(NDS)-0833, 2021). A site's number counts its element's sites in the structure's order.", "Spin–orbit coupling is left out, which can move the gradients at and beside Np. In our tests it moved some heavy elements' by next to nothing, and Bi's in Bi₂Se₃ by over half.", "The gradients are those of the magnetic state, whose order, uneven filling of the orbitals or slight distortion can give a site a gradient or an asymmetry that the structure's symmetry forbids. Where it makes a site's atoms differ, the largest is given. An NQR line leaves out the hyperfine field of that order, which would split it.", "The remaining notes are on the crystal's structure and ground state.", "A partly filled 5f shell has several states in r²SCAN, and a calculation can end in one that is up to 0.1 eV per atom above the lowest, with another gap and another ranking of the magnetic orders.", "The ground state's moments on neptunium are the spins alone, without the orbital moments that spin–orbit coupling brings. The real moments on neptunium, and their order, may be quite different, or they may vanish.", "r²SCAN puts the filled 5f levels of neptunium too high and the empty ones too low, so the real gap may be much wider than r²SCAN's.", "The ground state's band edges weren't searched for again with spin–orbit coupling, so its gap with that may be too wide. The ground state's two gaps alone don't show whether spin–orbit coupling has inverted the bands.", "With spin–orbit coupling a gap in r²SCAN+rVV10 is usually too narrow, unless the bands are inverted, so it needn't be nearer the real one than the gap without.", "r²SCAN+rVV10 can choose the wrong magnetic order, or give one to a crystal that really has none."], "caution": "Some of these results are doubtful; see the notes after them.", "values": {"sites": {"Cs": {"Vzz_1e21_V_per_m2": -3.54, "asymmetry": 0.29, "isotope": "133Cs", "quadrupole_coupling_size_MHz": 0.293, "highest_NQR_line_MHz": 0.062}, "Li": {"Vzz_1e21_V_per_m2": -0.064, "asymmetry": 0.2, "Vzz_axis": "along a", "isotope": "7Li", "quadrupole_coupling_size_MHz": 0.062, "highest_NQR_line_MHz": 0.031}, "Np": {"Vzz_1e21_V_per_m2": null}, "Se1": {"Vzz_1e21_V_per_m2": 3.05, "asymmetry": 0.74}, "Se2": {"Vzz_1e21_V_per_m2": -1.76, "asymmetry": 0.46}, "Se3": {"Vzz_1e21_V_per_m2": 2.17, "asymmetry": 0.88}}}, "structure": {"cell": {"a": 4.315, "b": 14.597, "c": 14.881}, "sites": [["Cs", "4c", 0, 0.1062, 0.25], ["Li", "4c", 0, 0.829, 0.25], ["Np", "8f", 0, 0.3671, 0.0592], ["Se", "4a", 0, 0, 0], ["Se", "4c", 0, 0.4159, 0.25], ["Se", "8f", 0, 0.2597, 0.6063]], "relaxed_in": "r²SCAN+rVV10", "starting_structure": "a calculated one from the Alexandria database"}, "ground_state": {"method": "r²SCAN+rVV10", "program": "dft", "energy_above_hull_meV_per_atom": 0, "magnetic_order": "antiferromagnetic"}, "notes_on_the_results": {"notes": ["In 10²¹ V/m², Vzz comes out as +7.1 (asymmetry 0.12) at Np. That isn't given as a value, since the f shell may be partly filled, and this calculation can't be relied on for which of its orbitals are filled.", "Where the asymmetry is near 1, Vzz's sign and axis say little."]}, "run_times": {"this_property": ["r²SCAN+rVV10 single point with electric field gradients (32 atoms, 40 k-points, spin-polarised): 3.7 min on 16 vCPUs (Intel Xeon)."]}}